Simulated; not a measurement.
{"material": "amorphous Ta₅₅Al₂₅La₁₃Si₇ oxide", "nominal_atomic_percent": {"Al": 8.1, "La": 4.21, "O": 67.59, "Si": 2.27, "Ta": 17.83}, "how_its_cells_were_made": "The learned potential PET-MAD-S 1.6 cooled 6 melts of about 100 atoms (starting temperature 4100 to 4400 K) at 90 to 97 K/ps, with its pressure corrected to DFT's, to 45% of their starting temperature, and then to 300 K in a few ps. VASP, in r²SCAN+rVV10 without spin, then relaxed each glass's atoms and volume at 0 K. Springs kept the hot anions from pairing. So fast a quench leaves more disorder than a real glass has, and the composition may really crystallise or unmix.", "cell": "Number 3 of 6. One cell's values scatter about the glass's.", "atoms_in_the_cell": {"Al": 8, "La": 5, "O": 66, "Si": 2, "Ta": 17}, "structure": {"method": "A learned potential's quench, last relaxed in r²SCAN+rVV10 by our DFT code.", "cubic_cell_side_angstrom": 10.941, "positions_angstrom": {"Al": [[3.05, 0.27, 5.65], [8.67, 6.2, 0.17], [9.98, 8.17, 1.36], [3.04, 3.04, 4.45], [0.43, 7.51, 9.35], [2.27, 6.33, 1.08], [2.89, 8.42, 10.08], [5.37, 9.66, 8.74]], "La": [[6.38, 2.73, 4.5], [10.79, 2.69, 5.27], [0.6, 10.83, 8.08], [6.52, 6.76, 8.75], [2.86, 8.08, 6.58]], "O": [[7.07, 9.44, 8.8], [9.36, 0.38, 9.22], [5.57, 7.07, 2.38], [5.12, 9.36, 7.01], [0.35, 4.97, 9.12], [6.55, 1.15, 2.61], [10.22, 8.96, 9.0], [5.62, 4.61, 8.26], [4.65, 6.61, 7.09], [9.57, 4.89, 1.03], [8.55, 1.82, 4.6], [6.79, 5.74, 0.23], [8.54, 5.27, 9.48], [4.25, 1.1, 0.97], [2.21, 1.64, 4.97], [8.95, 2.23, 1.04], [6.97, 3.15, 6.59], [2.88, 4.41, 8.57], [10.79, 3.09, 2.92], [5.69, 8.27, 4.37], [5.13, 3.44, 0.49], [10.33, 0.07, 3.94], [8.47, 7.26, 1.81], [8.43, 6.51, 7.02], [9.43, 9.68, 0.68], [3.08, 0.46, 7.52], [10.72, 8.43, 2.88], [1.88, 1.52, 1.46], [4.55, 8.3, 9.52], [4.84, 0.76, 5.18], [7.5, 9.81, 4.16], [3.76, 9.58, 4.8], [2.89, 2.03, 9.78], [1.81, 8.63, 8.62], [1.94, 10.0, 3.01], [7.36, 2.75, 9.2], [1.17, 6.03, 2.42], [1.95, 6.93, 10.39], [10.54, 2.58, 10.12], [2.34, 5.74, 6.24], [10.42, 7.14, 10.92], [8.31, 7.31, 4.46], [8.07, 7.71, 10.22], [3.18, 7.82, 1.5], [4.43, 10.02, 2.2], [6.43, 4.47, 2.89], [2.28, 9.93, 10.87], [1.73, 4.15, 4.39], [1.52, 10.15, 5.85], [9.69, 3.81, 7.02], [0.76, 7.73, 5.19], [6.81, 9.42, 1.7], [3.76, 2.96, 2.87], [10.8, 6.89, 7.62], [7.16, 0.04, 6.34], [4.22, 3.77, 5.56], [1.57, 3.78, 0.4], [10.02, 0.73, 6.55], [10.45, 5.64, 4.93], [4.96, 2.21, 8.04], [3.01, 7.06, 4.1], [4.74, 0.1, 9.53], [9.77, 9.18, 5.66], [7.35, 0.44, 10.82], [3.57, 5.13, 1.3], [1.01, 2.36, 7.78]], "Si": [[6.29, 3.14, 8.01], [3.9, 1.22, 8.73]], "Ta": [[8.65, 1.81, 10.18], [1.37, 3.38, 9.23], [10.54, 3.38, 1.18], [1.31, 5.96, 4.27], [9.71, 5.28, 8.05], [9.69, 7.26, 5.75], [8.78, 0.12, 5.3], [3.87, 4.93, 7.05], [5.77, 10.05, 5.37], [7.24, 8.1, 3.04], [0.48, 9.57, 4.21], [2.73, 10.82, 1.47], [4.07, 8.26, 3.13], [3.34, 2.97, 1.05], [6.03, 0.16, 1.27], [5.59, 5.1, 1.44], [8.66, 9.5, 9.92]]}}, "density": {"method": "The volume that VASP's r²SCAN+rVV10 gave after the learned potential's quench.", "known_error": "It was 4% from the measured density (root mean square) in 45 oxide glasses and dense films.", "g_per_cm3": 6.46}, "thermal_conductivity": {"method": "Calculated by the harmonic theory of Allen and Feldman, in r²SCAN+rVV10 without spin, by our plane-wave PAW DFT code. That relaxed the cell's atoms again at its volume, to 0.003 eV/Å, and found its force constants by perturbation theory, at 500 eV and Γ. They were interpolated to 4×4×4 wavevectors, with the long-ranged forces of the Born charges. A mode's diffusivity sums its couplings to the others by the heat flux, and we gave that sum's delta function a Gaussian's standard deviation of 1.2 meV, which is four spacings of the lower half of the modes. The modes have Bose–Einstein statistics, and the structure is frozen at every temperature. Anharmonicity, the long free paths of sound waves, any electrons' heat and a film's interfaces are left out.", "known_error": "It usually reads low, and it failed its check on films. For about 55 bulk oxide glasses at room temperature, it gave a median 0.8 of the measured value, and 0.65 to 1.1 for eight in ten. About a quarter of those were measured as diffusivities, which we multiplied by our own heat capacities. For 19 oxide and nitride films the median was 0.8 too, but that range was 0.5 to 1.6, and it predicted the changes between one laboratory's films no better than assuming none. In–Zn and In–Ga–Zn oxides read 0.45 to 0.75, and no oxide of Hf or Zr could be checked. Other temperatures are nearly unchecked, and the cold values can be much lower still, as Si₃N₄'s was at 100 K.", "cautions": ["Some of these results are doubtful; see the notes after them."], "at_300_k_w_per_m_k": 0.724, "along_x_y_and_z_at_300_k_w_per_m_k": [0.769, 0.699, 0.703], "by_temperature_w_per_m_k": {"100 K": 0.369, "150 K": 0.501, "200 K": 0.598, "250 K": 0.67, "300 K": 0.724, "400 K": 0.794, "500 K": 0.835, "600 K": 0.861}, "notes_on_the_results": {"cautions": ["In this cell, some interpolated modes away from Γ are imaginary, and are left out."]}}, "dielectric_response": {"method": "Perturbation theory in r²SCAN+rVV10 by our DFT code, on a shifted 2×2×2 mesh, with the ions' part from the harmonic modes at Γ. One soft mode can dominate that part in a cell.", "known_error": "These weren't themselves checked against measurements. In 356 oxide cells both constants were a median 2% above those of a method in VASP, whose static constant erred by about 25% against measured oxides. That one was 1.6 to 1.8 times too high for five of nine films with much La or Zr, and only 0.4 to 0.6 of the four highest measured constants, those of Nb₂O₅, SrTa₂O₆, LaLuO₃ and a bismuth borate.", "electronic_dielectric_constant": 3.79, "static_dielectric_constant": 15.4, "mean_born_charges_e": {"Al": 3.17, "La": 4.43, "O": -2.22, "Si": 3.66, "Ta": 5.39}}, "run_times": ["r²SCAN+rVV10 relaxation, perturbation theory with a field and Allen–Feldman sums in our DFT code (98 atoms): 451 s on 16 vCPUs (AMD EPYC)."]}